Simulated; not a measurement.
{"formula": "CoV2Se4", "space_group": "C2/m", "property": "band gap and magnetic moments under pressure", "method": {"name": "r²SCAN, from cells of slightly less and more volume with the shape and atoms relaxed, at 0 K", "program": "dft", "known_error": "In our tests of r²SCAN on nine mostly stiff crystals without moments, the gap's dE/d ln V was on average 1.0 eV from the measured one and its dE/dP 7 meV per GPa, though a soft crystal's error per GPa can be many times that, and those tests say nothing of a magnet's slopes."}, "notes": ["The remaining notes are on the crystal's structure and ground state.", "r²SCAN's large moments can open a gap in a chalcogenide or pnictide of Fe, Co or Ni that is really a metal, as FeSe is, though a real gap may also be over twice as wide.", "r²SCAN can choose the wrong magnetic order, or give one to a crystal that really has none."], "caution": "Some of these results are doubtful; see the notes after them.", "structure": {"cell": {"a": 13.133, "b": 3.644, "c": 6.221, "beta": 117.33}, "sites": [["Co", "2a", 0, 0, 0], ["V", "4i", 0.2549, 0, 0.2926], ["Se", "4i", 0.115, 0, 0.4517], ["Se", "4i", 0.3645, 0, 0.0247]], "relaxed_in": "r²SCAN", "starting_structure": "a calculated one from the Materials Project"}, "values": {"gap_slope_with_pressure_meV_per_GPa": -10.5, "gap_slope_with_log_volume_eV": 0.74, "least_direct_gap_slope_with_log_volume_eV": 0.74, "log_moment_slope_with_log_volume": 0.61, "hydrostatic_bulk_modulus_GPa": 70.0}, "ground_state": {"method": "r²SCAN", "program": "dft", "energy_above_hull_meV_per_atom": 19, "band_gap_eV": 0.12, "magnetic_order": "antiferromagnetic", "kind_of_order_is_decided_in_this_method": false}, "notes_on_the_results": {"notes": ["With 1% less and more volume (steps of 0.01 in ln V), and the shape and atoms relaxed, in the same magnetic order, the pressure changes by +0.71 and −0.69 GPa, which is a bulk modulus of 70.0 GPa. Each 1% of volume changes a by 0.43%, b by 0.28% and c by 0.30%, and the angles too.", "The r²SCAN gap changes by −8 meV when squeezed and by +7 meV when stretched, so dE/d ln V is 0.74 eV and dE/dP is −10.5 meV per GPa.", "The gap stays direct, so the least direct gap has nearly the same slope.", "The integral of the spin density's size, which is 1.01 μB per atom, changes by −0.62% when squeezed and by +0.60% when stretched, so d ln m/d ln V is 0.61.", "A slope of under 1 eV in the volume is within the method's error, so even its sign is unsure.", "The remaining notes are on the crystal's structure and ground state.", "The magnetic order is undecided, since the lowest states are too close to rank with confidence."]}, "run_times": {"this_property": ["r²SCAN relaxation in a fixed cell, 7 runs (14 atoms, 160 k-points, spin-polarised): from 18 s (1 step) to 71 s (4 steps) on 16 vCPUs (AMD EPYC), summing to 4.8 min.", "r²SCAN single point with band energies, 3 runs (14 atoms, 160 k-points, bands at 157 k-points, spin-polarised): 29 to 35 s each on 16 vCPUs (AMD EPYC), summing to 95 s.", "Together these used 1.7 vCPU-hours."]}}